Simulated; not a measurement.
{"formula": "Ba6RhN2", "space_group": "C2/m", "property": "orbital make-up of the electronic states", "method": {"name": "r²SCAN+rVV10, with Löwdin's projections of the states", "program": "our DFT code", "known_error": "In our tests on 61 crystals, our DFT code and VASP agreed within 0.05 eV on a centre and 1 point on a share nine times in ten, but another choice of orbitals often changes a share by 10 to 60% of itself, and typically moves a centre by 0.1 eV, or by 0.3 for an early metal's d and 0.7 for a metal's p."}, "notes": ["Our DFT code projects the states on free atoms' orbitals, made orthogonal by Löwdin's method, and our own script averages over energy, so counts and shares are approximate."], "caution": "Some of these results are doubtful; see the notes after them.", "structure": {"cell": {"a": 18.526, "b": 4.113, "c": 9.268, "beta": 108.8}, "sites": [["Ba", "4i", 0.167, 0, 0.1363], ["Ba", "4i", 0.1746, 0, 0.5447], ["Ba", "4i", 0.4854, 0, 0.7572], ["Rh", "2a", 0, 0, 0], ["N", "4i", 0.3273, 0, 0.655]], "relaxed_in": "r²SCAN+rVV10", "starting_structure": "a calculated one from the Alexandria database"}, "values": {"filled_shells": null, "shares_at_the_fermi_level_percent": null}, "ground_state": {"method": "r²SCAN+rVV10", "program": "our DFT code", "energy_above_hull_meV_per_atom": 18, "magnetic_order": "ferromagnetic", "kind_of_order_is_decided_in_this_method": false}, "notes_on_the_results": {"notes": ["A run for this analysis departs from the ground state's: a moment differs by 0.47 μB. So one of the two isn't converged, or they are in different states. For that reason its figures, which follow, don't count as the crystal's values. Filled states per atom, of the shells that this analysis covers, with their centre, and in brackets their mean energies around the 10% and the 90% mark: Ba 5p, 6.0 electrons at −13.80 eV (−14.63 to −13.05); Rh 4d, 9.1 electrons at −1.98 eV (−2.37 to −1.64); N 2p, 4.7 electrons at −1.86 eV (−2.25 to −1.54). Energies are from the Fermi level, and states are counted down to −12 eV, or −17 for Ba 5p. A shell may have gaps between its marks, and a little weight in a distant band can pull either one far out.", "A run for this analysis departs from the ground state's: a moment differs by 0.47 μB. So one of the two isn't converged, or they are in different states. For that reason its figures, which follow, don't count as the crystal's values. States at the Fermi level, per eV and per atom of each element: Ba 5d 0.329, Rh 4d 0.095 and N 2p 0.142. So the states there are 56% Ba 5d, 3% Rh 4d, 8% N 2p and 33% in other orbitals. The d shell of Ba is wide enough to take in part of its neighbours' states, so its share can be too high. All the states, of both spins, per eV and atom: 0.390 at the Fermi level. Below it they average 0.508 over 0.3 eV and 0.311 over 1.5 eV, and above it 0.495 and 0.782. Within 1.5 eV of the Fermi level, and averaged over about 0.1 eV, that density is highest (1.25) at +1.00 eV. It is lowest (0.18) at −0.80 eV.", "The remaining notes are on the crystal's structure and ground state.", "The magnetic order is undecided, since no order with opposed spins was tried. DFT often gives a metal weak moments that the real one lacks, so this one's may not be real."]}, "run_times": {"this_property": ["Our DFT code, r²SCAN+rVV10 single point with density of states, 8 runs (9 atoms, 2,048-point k-mesh for the density of states, spin-polarised): from 3.3 min (324 k-points) to 12 min (1,014 k-points) on 16 vCPUs (AMD EPYC), summing to 58 min.", "Of these, the runs added for the analysis of the shells (methods run: r²SCAN+rVV10) used 8.2 vCPU-hours.", "Of these, the runs added for the analysis of the Fermi level (methods run: r²SCAN+rVV10) used 7.4 vCPU-hours.", "A calculation may also rest on runs that weren't added for it."]}}